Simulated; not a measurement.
{"formula": "Li2MnPuSe4", "space_group": "P2/m", "property": "relaxed structure and formation energy", "method": {"name": "r²SCAN", "program": "dft", "known_error": "On compounds of Pa to Cm in our tests, with or without rVV10, it missed over 50 measured formation enthalpies by 0.07 to 0.08 eV per atom and 147 volumes by 2.2% on average."}, "notes": ["A learned potential took the relaxation's first steps, and DFT finished it. No distortion of lower symmetry was looked for, except any that an order of spins or orbitals brings, so the crystal may be unstable against one.", "The values with spin–orbit coupling rest on a further run, with no atom moved and the spins started along c. All the others leave it out. With Pa to Cm we haven't tested the coupling's effect on the formation energy against measurement, and it can differ much between functionals and between programs.", "The hull is built from a list of measured and predicted phases of these elements, in the same method. Most of those were relaxed by a learned potential and then loosely by DFT, which in a few left the potential's cell as it was.", "In our tests the cohesive energies of 22 transition metals missed by 0.4 eV per atom on average, and a compound carries its elements' errors in proportion.", "In our tests the cohesive energies of Th to Cm missed by up to 1 eV per atom.", "The density takes Pu's mass number as 244.", "The states at the Fermi level are averaged over about 0.1 eV.", "A label such as Li1 counts that element's sites, in the structure's order.", "Our list of phases has no other structure of this formula, so none was compared.", "A partly filled 5f shell has several states in r²SCAN, and a calculation can end in one that is up to 0.1 eV per atom above the lowest, with another gap and another ranking of the magnetic orders.", "The moments on plutonium are the spins alone, without the orbital moment, which opposes the spin and is usually as large or larger. The real moments on plutonium, and their order, may be quite different, or they may vanish. With five 5f electrons plutonium's real moment is about 1 μB at most, and with six it is zero, so a larger spin here doesn't mean a larger real moment.", "Plutonium has no stable isotope, so this crystal is radioactive.", "r²SCAN puts the filled 5f levels of plutonium too high and the empty ones too low, which can close a gap, and then makes its magnetic order unreliable.", "Without a U, r²SCAN can turn an insulating sulfide or selenide with moments into a metal, as r²SCAN did GaV₄S₈ in our tests, though most such metals had no gap in HSE06 either.", "r²SCAN can give a metal moments that are too large, or that the real one lacks, and can choose the wrong order."], "values": {"formation_energy_eV_per_atom": -1.373, "energy_above_hull_meV_per_atom": 21, "cohesive_energy_eV_per_atom": 3.84, "band_gap_eV": 0.0, "states_at_fermi_level_per_eV_per_atom": 0.37, "unenhanced_sommerfeld_coefficient_mJ_per_K2_per_mol_of_atoms": 0.87, "density_g_per_cm3": 5.99, "volume_Å3_per_atom": 21.77, "magnetic_order": "ferromagnetic", "kind_of_order_is_decided_in_this_method": true, "net_moment_μB_per_formula_unit": 9.0, "formation_energy_with_spin_orbit_eV_per_atom": -1.375, "band_gap_with_spin_orbit_eV": 0.0, "states_at_fermi_level_with_spin_orbit_per_eV_per_atom": 0.48, "dimensions_of_bonding": 3, "is_polar": false, "nearest_neighbours_Å": {"Li–Se": 2.73, "Mn–Se": 2.73, "Pu–Se": 2.79}, "neighbours": {"Li1": "6 Se (2 at 2.73 and 4 at 2.78 Å) [LiSe₆ octahedron]", "Li2": "6 Se (2 at 2.79 and 4 at 2.88 Å) [LiSe₆ octahedron]", "Mn": "6 Se (2 at 2.73 and 4 at 2.74 Å) [MnSe₆ octahedron, angles 86 to 94°]", "Pu": "6 Se (2 at 2.79 and 4 at 2.84 Å) [PuSe₆ octahedron]", "Se1": "3 Li (1 at 2.73 and 2 at 2.88 Å), 2 Mn at 2.74 Å and 1 Pu at 2.79 Å", "Se2": "1 Mn at 2.73 Å, 3 Li (2 at 2.78 and 1 at 2.79 Å) and 2 Pu at 2.84 Å"}, "shortest_distances_of_other_pairs_Å": {"Li–Li": 3.93, "Mn–Pu": 3.93, "Li–Mn": 3.93, "Li–Pu": 3.93}, "lowest_mixture_of_other_formulas": [{"formula": "Li2Se", "space_group": "Fm-3m", "share_of_atoms": 0.375, "formation_energy_eV_per_atom": -1.429, "structure_is_from": "the Materials Project"}, {"formula": "PuSe2", "space_group": "P2_1/c", "share_of_atoms": 0.375, "formation_energy_eV_per_atom": -1.661, "structure_is_by_analogy": true}, {"formula": "MnSe", "space_group": "F-43m", "share_of_atoms": 0.25, "formation_energy_eV_per_atom": -0.94, "structure_is_from": "the Materials Project"}], "energy_above_that_mixture_meV_per_atom": 21}, "structure": {"cell": {"a": 6.757, "b": 4.012, "c": 6.798, "beta": 109.1}, "sites": [["Li", "1a", 0, 0, 0], ["Li", "1e", 0.5, 0.5, 0], ["Mn", "1f", 0, 0.5, 0.5], ["Pu", "1g", 0.5, 0, 0.5], ["Se", "2m", 0.2346, 0, 0.7406], ["Se", "2n", 0.2416, 0.5, 0.2475]], "relaxed_in": "r²SCAN", "before_relaxation": {"source": "a calculated one from the Alexandria database", "space_group": "P2/m", "cell": {"a": 6.696, "b": 3.962, "c": 6.837, "beta": 109.24}, "sites": [["Li", "1a", 0, 0, 0], ["Li", "1e", 0.5, 0.5, 0], ["Mn", "1f", 0, 0.5, 0.5], ["Pu", "1g", 0.5, 0, 0.5], ["Se", "2m", 0.2275, 0, 0.739], ["Se", "2n", 0.2373, 0.5, 0.2473]]}}, "notes_on_the_results": {"notes": ["Through its 6 Se, Li1 shares edges with 6 Li, 4 Mn and 2 Pu, and corners with 6 Pu. Through its 6 Se, Li2 shares edges with 6 Li, 2 Mn and 4 Pu, and corners with 6 Mn. Through its 6 Se, Mn shares edges with 6 Li, 2 Mn and 4 Pu, and corners with 6 Li. Through its 6 Se, Pu shares edges with 6 Li, 4 Mn and 2 Pu, and corners with 6 Li.", "The formation energy is relative to bcc Li, antiferromagnetic δ-Mn (lower in r²SCAN than its usual form), distorted δ-Pu (not its usual form, antiferromagnetic in r²SCAN, unlike the real metal) and trigonal Se.", "The MnSe in the mixture lies 40 meV per atom below its usual form, which is in space group Fm-3m (COD 1541251)."]}, "run_times": {"relaxation_and_ground_state": ["The learned potential PET-OMat, first guess at the structure, which DFT may not use (8 atoms): 8 s on 4 vCPUs (Intel Xeon).", "r²SCAN single point, 5 runs (8 atoms, spin-polarised): from 76 s (54 k-points) to 3.3 min (210 k-points, light settings) on 4 vCPUs (Intel Xeon), summing to 13 min.", "r²SCAN single point, 16 runs (spin-polarised): from 34 s (8 atoms, 240 k-points, light settings) to 3.7 min (16 atoms, 105 k-points, light settings) on 16 vCPUs, summing to 26 min.", "r²SCAN single point, 2 runs (32 atoms, spin-polarised): 24 min (72 k-points, light settings) and 52 min (144 k-points) on 32 vCPUs (Intel Xeon).", "r²SCAN relaxation, 2 runs (spin-polarised): 2.9 min (8 atoms, 240 k-points, 7 steps) and 4.0 min (16 atoms, 135 k-points, 6 steps) on 16 vCPUs (Intel Xeon).", "r²SCAN relaxation (32 atoms, 72 k-points, spin-polarised, 6 steps): 33 min on 32 vCPUs (AMD EPYC).", "r²SCAN single point, with its SCF unconverged (32 atoms, 72 k-points, spin-polarised, light settings): 25 min on 16 vCPUs (Intel Xeon).", "r²SCAN relaxation, with its SCF unconverged (32 atoms, 72 k-points, spin-polarised): 8.1 min on 16 vCPUs (Intel Xeon).", "r²SCAN single point with band energies, 2 runs (8 atoms, 576 k-points, spin-polarised): 1.8 min (bands at 34 k-points) and 2.3 min (bands at 366 k-points) on 16 vCPUs (Intel Xeon).", "r²SCAN single point with density of states (8 atoms, 120 k-points, 960-point k-mesh for the density of states, spin-polarised): 64 s on 16 vCPUs (Intel Xeon).", "r²SCAN+SOC single point with density of states (8 atoms, 120 k-points, 960-point k-mesh for the density of states): 10 min on 16 vCPUs (Intel Xeon).", "Together these used 81 vCPU-hours."]}}